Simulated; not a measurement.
{"formula": "Dy2VO5", "space_group": "P2_1/c", "property": "refractive index and optical absorption", "method": {"name": "r²SCAN+U by independent particles, moved to HSE06's gap, without excitons, local fields, phonons or spin–orbit coupling", "program": "our DFT code", "known_error": "We have no test on magnets or with 4f electrons held in the core, and in our tests on 54 other crystals with direct gaps over 1.2 eV, it missed the refractive index measured below the gap by 3% on average."}, "notes": ["The onsets share the error of HSE06's gap. In our tests on seven magnetic oxides of Ti or V, HSE06's gap was 0.9 to 2.2 eV wider than the measured one.", "Coordinates of k are in the reciprocal axes of the conventional cell.", "The remaining notes are on the crystal's structure and ground state.", "Dy is calculated as trivalent, with its 4f electrons held in the core, so their moment and levels are left out. Its PAW file is pslibrary's, regenerated with an added f projector that was set by agreement with VASP.", "r²SCAN+U can choose the wrong magnetic order, or give one to a crystal that really has none.", "A U can give moments to a compound with one d electron that really has none, as it does the metal SrVO₃, and VO₂, whose ions really pair."], "caution": "Some of these results are doubtful; see the notes after them.", "structure": {"cell": {"a": 9.171, "b": 7.018, "c": 6.703, "beta": 95.24}, "sites": [["Dy", "4e", 0.0287, 0.1184, 0.2325], ["Dy", "4e", 0.3484, 0.1476, -0.0413], ["V", "4e", 0.3075, 0.6023, -0.0386], ["O", "4e", 0.1095, 0.6421, 0.9567], ["O", "4e", 0.1042, 0.1193, 0.9104], ["O", "4e", 0.2789, 0.0829, 0.2666], ["O", "4e", 0.3775, 0.0671, 0.6391], ["O", "4e", 0.3982, 0.6757, 0.4841]], "relaxed_in": "r²SCAN+U (U = 1 eV on V)", "starting_structure": "a calculated one from the Materials Project"}, "values": {"refractive_index_at_long_wavelengths": 1.97, "electronic_permittivity": 3.89, "refractive_index_at_589_nm": 2.01, "refractive_index_at_589_nm_by_polarisation": {"at 29° from c": 1.93, "at 34° from a": 2.03, "along b": 2.07}, "birefringence_at_long_wavelengths": 0.133, "birefringence_at_589_nm": 0.142, "abbe_number": 31, "onset_of_direct_absorption_at_1_per_μm_eV": 3.14, "onset_above_band_gap_eV": 0.12, "onset_of_direct_absorption_at_10_per_μm_eV": 5.41, "direct_absorption_at_589_nm_per_μm": 0, "efficiency_of_an_ideal_solar_cell_0.5_μm_thick_by_direct_absorption_percent": 1.9}, "ground_state": {"method": "r²SCAN+U", "program": "our DFT code", "energy_above_hull_meV_per_atom": 41, "magnetic_order_without_4f_moments": "antiferromagnetic"}, "notes_on_the_results": {"notes": ["Every transition is moved up by 1.60 eV, which makes the least direct gap 3.03 eV, as in HSE06. That is also its band gap.", "The transition across r²SCAN+U's least direct gap, at the zone-boundary point k = (0.5, 0, −0.5), is forbidden or nearly so: its Kane energy 2|p|²/m is under 0.01 eV. No transition at that point up to 3.0 eV higher has a mean Kane energy of 1 eV.", "Some polarisation reaches 1 per μm at 3.10 eV, but from 3.39 to 3.74 eV none does, and only at 3.78 eV do they all. The first polarisation lies at 45° from a and the last along b, 90° apart. In between, the strongest absorption falls back to 0.00 per μm, at 3.52 eV.", "Up to 10 eV, the mean ε₂, smoothed by 0.1 eV, has peaks of 0.20 at 3.2 eV, 0.43 at 4.8 eV, 1.1 at 5.5 eV and 5.0 at 9.3 eV.", "Sunlight (AM1.5G) offers 1.7 mA/cm² above the band gap of 3.03 eV, of which a film 500 nm thick on a mirror, with no reflection at its front, absorbs 0.8. With only the radiative loss of a perfect absorber with that gap, a film's efficiency would be 1.9%. That is as uncertain as the absorption near the edge.", "The shift exceeds the gap that it corrects, so the strength of the absorption near the edge is uncertain. Where that absorption is strong, the index is uncertain too, even at long wavelengths. In a magnet one shift for all transitions is crude, and those within an ion's own shell, which colour many such crystals, are missing. The 4f electrons of Dy are held in the core, so every transition from or to them is missing, and the real crystal can absorb light below these onsets.", "A weaker band lies below the main absorption, and the onset at 1 per μm may be either's."]}, "run_times": {"this_property": ["Our DFT code, HSE06 single point with band energies (32 atoms, 18 k-points, bands at 6 k-points, spin-polarised): 17 min on 16 vCPUs (AMD EPYC).", "Our DFT code, r²SCAN+U single point with independent-particle optics (32 atoms, 96 k-points, 48-point k-mesh for the optics, 283 bands, k·p interpolation between the k-points, spin-polarised): 3.4 min on 16 vCPUs (AMD EPYC).", "Our DFT code, r²SCAN+U single point with independent-particle optics (32 atoms, 96 k-points, 1 k-point for the optics, 101 empty bands, spin-polarised): 1.9 min on 16 vCPUs (AMD EPYC).", "Together these used 5.9 vCPU-hours."]}}